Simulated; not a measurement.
{"formula": "Ba2CoNbO6", "space_group": "I4/mmm", "property": "lattice thermal conductivity", "of": {"temperature_K": 600}, "method": {"name": "the phonons' Boltzmann equation with three-phonon, four-phonon and isotope scattering but none by spins, and wave-like tunnelling between branches, on forces from r²SCAN+U", "program": "The DFT code, phono3py 4.13 and FourPhonon 1.3, with our own scripts for the force constants", "known_error": "In our test of r²SCAN near 300 K on 7 crystals with such strongly damped phonons, it was typically a factor of 1.4 from the measured value, and mostly too low. None of those was a metal or a magnet, or held hydrogen."}, "notes": ["The crystal is taken as perfectly ordered, and any mixing of its elements on one kind of site, as in a solid solution, would usually lower the conductivity, and greatly if their masses differ widely.", "The conductivity is a mean over directions, for the perfect lattice as it is at 0 K, whether or not that survives to this temperature.", "The force constants were fitted to the forces in 44 randomly displaced supercells, with Born charges found by perturbation theory with PBEsol+U, on the crystal as relaxed in that, with a U of 3.32 eV on Co.", "The strongest bonds set the cubic forces' share, which says little of a loosely held atom.", "The carriers' medians are weighted by the heat that each mode carries, and that of the free path needn't be the product of the other two. These medians follow whichever modes still carry the heat, so more scattering can raise them.", "Branches are counted from the lowest at each wavevector.", "The phonons' mesh has 810 wavevectors, and a listed mode's share of the heat is that of all its equivalent wavevectors together. The modes nearest Γ also stand for the longer waves that the mesh misses, so their shares, and those of the lowest frequencies, depend on the mesh. The four-phonon rates are sampled at random, so the lifetime and share of a mode that is scattered mostly that way can be far off.", "Tunnelling between branches is in the conductivity, and is left out of the shares of the heat and of the medians.", "An element's sites are numbered in the order in which the structure lists them.", "The heat capacity and the diffusivity too are the vibrations' alone.", "Wavevectors q are in the reciprocal axes of the conventional cell.", "The remaining notes are on the crystal's structure and ground state.", "In our tests on oxides, the gap in r²SCAN with a U missed measured ones by 0.5 eV on average, and was about as often too wide as too narrow.", "r²SCAN+U can choose the wrong magnetic order, or give one to a crystal that really has none.", "With a U, an order of the d orbitals can distort a crystal far more than it really does."], "caution": "Some of these results are doubtful; see the notes after them.", "values": {"conductivity_W_per_m_K": 2.7, "conductivity_by_axis_W_per_m_K": {"a": 2.3, "b": 2.3, "c": 3.5}, "isotopically_pure_conductivity_W_per_m_K": 2.7, "conductivity_in_100_nm_grains_W_per_m_K": 2.4, "conductivity_by_axis_within_one_100_nm_grain_W_per_m_K": {"a": 2.0, "b": 2.0, "c": 3.2}, "frequency_below_which_heat_is_carried_in_100_nm_grains_cm-1": {"50%": 109, "90%": 296}, "percent_of_heat_by_the_lowest_three_branches_in_100_nm_grains": 48, "lattice_thermal_diffusivity_mm2_per_s": 0.93, "isochoric_heat_capacity_MJ_per_m3_K": 2.94, "heat_carriers": {"median_free_path_nm": 3.4, "median_speed_km_per_s": 3.1, "median_lifetime_ps": 1.9, "percent_of_heat_capacity_that_carries_half_the_heat": 2.2}, "frequency_below_which_heat_is_carried_cm-1": {"50%": 89, "90%": 276}, "percent_of_heat_by_frequency_cm-1": {"0 to 50": 28, "50 to 100": 26, "100 to 150": 8, "150 to 200": 13, "200 to 250": 11, "250 to 300": 5, "300 to 350": 3, "350 to 400": 3, "over 400": 3}, "percent_of_heat_by_branch": {"1": 13, "2": 26, "3": 16, "4": 1, "5": 2, "6": 2, "7 to 30": 40}, "modes_that_carry_the_most_heat": [{"branch": 2, "at": "q = (1/9, 0, 0)", "equivalent_wavevectors": 4, "frequency_cm-1": 24, "speed_km_per_s": 3.6, "lifetime_ps": 28, "percent_of_heat": 4.2}, {"branch": 3, "at": "q = (1/9, 0, 0)", "equivalent_wavevectors": 4, "frequency_cm-1": 39, "speed_km_per_s": 5.9, "lifetime_ps": 8.6, "percent_of_heat": 3.5}, {"branch": 2, "at": "q = (1/9, 1/9, 0)", "equivalent_wavevectors": 4, "frequency_cm-1": 34, "speed_km_per_s": 3.6, "lifetime_ps": 24, "percent_of_heat": 3.4}, {"branch": 2, "at": "q = (1/9, 1/9, 1/5)", "equivalent_wavevectors": 8, "frequency_cm-1": 46, "speed_km_per_s": 3.4, "lifetime_ps": 13, "percent_of_heat": 3.3}, {"branch": 3, "at": "q = (1/9, 0, 1/5)", "equivalent_wavevectors": 8, "frequency_cm-1": 69, "speed_km_per_s": 5.8, "lifetime_ps": 3.2, "percent_of_heat": 2.9}, {"branch": 2, "at": "q = (0, 0, 1/5)", "equivalent_wavevectors": 2, "frequency_cm-1": 32, "speed_km_per_s": 3.6, "lifetime_ps": 23, "percent_of_heat": 2.6}, {"branch": 1, "at": "q = (0, 0, 1/5)", "equivalent_wavevectors": 2, "frequency_cm-1": 32, "speed_km_per_s": 3.6, "lifetime_ps": 23, "percent_of_heat": 2.6}, {"branch": 3, "at": "q = (1/9, 1/9, 1/5)", "equivalent_wavevectors": 8, "frequency_cm-1": 77, "speed_km_per_s": 5.3, "lifetime_ps": 3.1, "percent_of_heat": 2.0}], "heat_capacity_weighted_anharmonic_linewidth_percent_of_frequency": 6.3, "cubic_forces_at_classical_thermal_displacements_percent_of_harmonic": 22, "four_phonon_percent_of_heat_carrying_phonons_scattering": 16, "tunnelling_percent_of_conductivity": 24}, "structure": {"cell": {"a": 5.812, "c": 7.888}, "sites": [["Ba", "4d", 0, 0.5, 0.25], ["Co", "2a", 0, 0, 0], ["Nb", "2b", 0, 0, 0.5], ["O", "4e", 0, 0, 0.2416], ["O", "8h", 0.259, 0.259, 0]], "relaxed_in": "r²SCAN+U (U = 2.3 eV on Co)", "starting_structure": "a calculated one from the Materials Project"}, "ground_state": {"method": "r²SCAN+U", "program": "dft", "energy_above_hull_meV_per_atom": 27, "magnetic_order": "antiferromagnetic", "kind_of_order_is_decided_in_this_method": false}, "notes_on_the_results": {"notes": ["The forces are those of the antiferromagnetic state that was calculated, at 0 K. Its spins or orbitals then have less symmetry than the crystal, so the fit averages the force constants over their domains, and misses the harmonic forces by 2.4%. Heat that the spins carry is left out, and so is their scattering of phonons. That scattering would lower the lattice's part, above all where the spins are disordered. In our test at 300 K, MnF₂, MnO and MnTe, and NiO and Fe₂O₃ with a U, came out at 0.7 to 1.4 times their measured conductivities, but Cr₂O₃ at 3.4 times.", "The conductivity would be 17% higher without four-phonon scattering, and 1% lower in the relaxation-time approximation.", "Our own correction for the longest sound waves, which phono3py's mesh samples poorly, gives 9% of the conductivity.", "The grains' walls are taken to scatter every phonon. The conductivity in grains includes 0.66 W/(m K) of tunnelling, which was calculated again with the walls' scattering added to the modes' widths. The values by axis within one grain include tunnelling.", "Tunnelling isn't calculated again for the mean values without four-phonon scattering and with one isotope of each element, but is held at 0.66 W/(m K).", "By the fitted force constants, the lowest optical mode at Γ is 119 cm⁻¹, moving the atoms mostly along c, with 43% of its kinetic energy on Nb, 40% on O (28% on O2 and 13% on O1) and 14% on Co; and the lowest mode of the waves that double the cell, at q = (1/2, 1/2, 0), is 84 cm⁻¹, with 52% of its kinetic energy on Ba and 41% on Nb. A mode can be low because its atoms are heavy, so these shares needn't show which atom is held most loosely. But a separate calculation by frozen waves gave 78 cm⁻¹ for the lowest optical mode at Γ. So at least one of the two calculations is off there, and the conductivity may be too.", "At 600 K its phonons are strongly damped. Heat then also shifts their frequencies, which is left out, and can change the value by a third or more.", "A separate calculation of its harmonic spectrum, by frozen waves, found no imaginary mode at its own wavevectors.", "The remaining notes are on the crystal's structure and ground state.", "The crystal's relaxation began in space group Fm-3m with 10 atoms in the primitive cell, and didn't keep that symmetry.", "The crystal lies 27 meV per atom above another structure of this formula, one built by analogy with a form of Ba₂CrNbO₆, in space group P6_3/mmc."]}, "run_times": {"this_property": ["Drawing of randomly displaced supercells: 1 s on 4 vCPUs (AMD EPYC).", "r²SCAN+U single point, 48 runs (spin-polarised): from 37 s (60 atoms, 2×2×2 k-mesh) to 4.6 min (100 atoms, 6 k-points) on 16 vCPUs, summing to 87 min.", "PBEsol+U single point, 4 runs (20 atoms, spin-polarised): from 11 s (24 k-points, light settings) to 24 s (32 k-points) on 4 vCPUs (Intel Xeon), summing to 70 s.", "PBEsol+U single point (20 atoms, 192 k-points, spin-polarised): 35 s on 16 vCPUs (Intel Xeon).", "PBEsol+U search for the lowest filling of the orbitals, 2 runs (20 atoms, 15 k-points, spin-polarised, light settings): 11 to 53 s each on 4 vCPUs (Intel Xeon).", "PBEsol+U relaxation (20 atoms, 32 k-points, spin-polarised, 7 steps): 20 s on 16 vCPUs (Intel Xeon).", "PBEsol+U single point with band energies, 2 runs (20 atoms, 192 k-points, spin-polarised): 32 s (bands at 44 k-points) and 50 s (bands at 88 k-points) on 16 vCPUs (Intel Xeon).", "PBEsol+U DFPT permittivity and Born charges with their ground state (20 atoms, 96 k-points, further k-points of its own for the field's response, spin-polarised): 3.0 min on 16 vCPUs (Intel Xeon).", "phono3py and FourPhonon, phonon Boltzmann transport with three-phonon scattering and randomly sampled four-phonon processes, after a fit of force constants to given forces (10 atoms, 810 three-phonon q-points): 2.1 min on 16 vCPUs (AMD EPYC).", "Together these used 25 vCPU-hours."]}}